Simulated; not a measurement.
{"formula": "Ba2SeS", "space_group": "R-3m", "property": "self-trapping of a carrier as a small polaron", "of": {"carrier": "hole"}, "method": {"name": "r²SCAN+rVV10 supercell at one k-point, searched from several distortions in PBEsol, with the carrier's self-interaction avoided by taking its energy from an orbital of the distorted, neutral cell and its forces from a run with a twentieth of it", "program": "VASP 6.6.1, with our DFT code for the permittivities", "known_error": "In 34 cases in oxides and halides, of which only three were free holes, it agreed with measurement on whether a carrier traps itself."}, "notes": ["A starting distortion around a single atom was calculated for Se and S, and for no other element.", "The remaining notes are on the crystal's structure and ground state.", "The gap in r²SCAN+rVV10 is typically 20 to 30% too narrow, by our tests."], "structure": {"cell": {"a": 4.595, "c": 22.526}, "sites": [["Ba", "6c", 0, 0, 0.2473], ["Se", "3a", 0, 0, 0], ["S", "3b", 0, 0, 0.5]], "relaxed_in": "r²SCAN+rVV10", "starting_structure": "a calculated one from the Alexandria database"}, "values": {"trapping_energy_eV": 0.0}, "ground_state": {"method": "r²SCAN+rVV10", "program": "our DFT code", "energy_above_hull_meV_per_atom": 4, "magnetic_order": "none"}, "notes_on_the_results": {"notes": ["The supercell has 48 atoms, and its images lie 12.2 Å apart. In that cell, at one mean-value k-point, away from Γ, VASP relaxed two starting distortions with PBEsol, in which none bound the hole, and then the likeliest of them with r²SCAN+rVV10. In r²SCAN+rVV10, at that k-point, the undistorted cell's highest filled orbital is 63% on Se and 33% on S, counting only what lies within spheres about the atoms.", "No self-trapped hole was found. From the likeliest starting structure it spread too far to count as localised in both functionals, even when the forces that it exerts on the atoms were artificially increased. So the trapping energy is given as 0. A large polaron, wider than the cell, isn't ruled out."]}, "run_times": {"this_property": ["Our DFT code, r²SCAN single point, 2 runs (4 atoms): 4 s (64 k-points) and 5 s (256 k-points) on 4 vCPUs (AMD EPYC).", "Our DFT code, r²SCAN single point with band energies, 2 runs (4 atoms, 64 k-points): 5 s (bands at 9 k-points) and 6 s (bands at 48 k-points) on 4 vCPUs (AMD EPYC).", "Our DFT code, r²SCAN DFPT Γ-point phonons, permittivity and Born charges with their ground state (4 atoms, 108 k-points, further k-points of its own for the field's response): 57 s on 4 vCPUs (Intel Xeon).", "pydefect, finite-size charge corrections, 3 runs: 2 s each on 4 vCPUs (AMD EPYC), summing to 6 s."]}}